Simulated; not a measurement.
{"material": "amorphous SiO₂/largely crystalline HfO₂ with an oxide layer of 75% B and 25% Nb", "family": "dipole layers between amorphous silica and largely crystalline hafnia", "design": {"dopant": "Nb", "codopant": "B", "share": 75}, "added_cations_1e14_per_cm2": {"B": 5.44, "Nb": 1.81}, "method": "Learned potentials made this structure. NEP89 quenched the two films, and PET-MAD relaxed them, and then, with every mass set to 25 u, melted the middle of the stack at 5000 K, held it at 3200 K for 4.5 ps, cooled it to 1400 K in 9 ps and then to 100 K, and relaxed it. r²SCAN at 500 eV (PAW, Γ point, dipole correction) then relaxed it for up to 12 steps, towards 0.12 eV/Å. Atoms tagged 0 stayed where the potentials put them, and those tagged 2 moved as one body. The undoped stacks' and crystalline oxides' values were calculated beforehand in the DFT code, with the same PAW files. A threshold shift is the vacuum step of a blank, which is the same stack with a layer of HfO₂, less this stack's.", "check_against_measurements": "This method missed its check: for six elements, differences between mean shifts were 0.32 V off, where 0.25 was allowed and predicting no change gives 0.44. That supports a large change's direction, and not its size. The other quantities are unchecked. No measured shift was compared for B. No measured shift was compared for Nb.", "limits": "There is no silicon channel, gate metal or fixed charge, and the layer was put at the interface by hand. The potentials have no explicit long-range electrostatics. PET-MAD's energies favour large dipoles more than r²SCAN's do, so it probably exaggerates differences between layers. The slab's free faces can set its gap. The melt's height is fixed by an assumed volume for each oxide, which the added thickness mostly repeats.", "note": "This is one small glass. Its step scatters from glass to glass by 0.6 to 1.2 V, depending on the layer, so only the mean of many is a prediction. A state's shares are as the DFT code divides it among the atoms, and another division would give other shares.", "zero_of_the_shifts": "The blank only adds HfO₂ to HfO₂, which should shift nothing, yet its vacuum step lies 0.26 ± 0.05 V from that of the stack with no layer, for an unknown cause. So the zero of these shifts is unsure by about that much, and those from the blank were mostly more negative than the measured ones. This layer's mean shift is negative from the blank and positive from the stack with no layer, so the calculation doesn't show which way it moves a threshold.", "threshold_shift_of_all_cells_V": {"mean": -0.099, "standard_error": 0.079, "cells": 126, "mean_from_the_stack_with_no_layer": 0.168}, "r2SCAN": {"vacuum_step_hafnia_less_silica_eV": -1.498, "slab_gap_eV": 3.893, "highest_filled_state_shares": {"Si": 0.01, "O": 0.95, "Hf": 0.03, "Nb": 0.01, "B": 0.01}, "lowest_empty_state_shares": {"Si": 0.01, "O": 0.33, "Hf": 0.08, "Nb": 0.57, "B": 0.01}, "threshold_shift_V": -0.343, "largest_force_left_eV_per_angstrom": 0.112, "dopants": {"B": {"effective_coordination_number": 2.97, "oxygen_bond_angstrom": 1.369, "share_of_its_oxygens_on_Si": 0.12, "share_of_its_oxygens_on_Hf": 0.71}, "Nb": {"effective_coordination_number": 4.83, "oxygen_bond_angstrom": 1.923, "share_of_its_oxygens_on_Si": 0.4, "share_of_its_oxygens_on_Hf": 0.4}}, "Si_O_Si_bridges": 44, "oxygens_on_one_Si": 8, "O_O_bonds": 0}, "structure_from_the_learned_potentials": {"cell_angstrom": [10.5, 10.5, 29.0], "elements": "Si O O O O Si Si O O O Si O Si O O Si Si O Si Si O O O O O O O Si O O Si O O O O O O O Si O Si Si O O Si O Si O O O O Si O O O O Si O O O Si O O Si O O Si O O Si Si Si O O O O Hf O O Hf Hf O O O O O Hf O O O O O Hf O O O Hf O O O O O O Hf O O Hf Hf Hf O O O O O Hf O O Hf Hf Hf O O Hf O O Hf O O O O Hf Hf O O Hf O Hf O Hf Hf O Hf Hf O O Nb O O O O O O B B O O O B O Nb O O O B B B", "tags": "1111101001001000110101010100110100111100100110101001001000011110010110111121112112111211121211222122111121221212211111122222212121221122221222221111111111111111111111", "positions_angstrom": [[7.36, 3.781, 12.263], [9.056, 8.537, 12.947], [2.951, 8.32, 10.272], [6.865, 9.566, 12.199], [7.026, 6.984, 12.126], [1.683, 9.349, 5.911], [9.142, 6.92, 9.578], [3.358, 4.165, 8.507], [4.925, 0.256, 5.669], [8.44, 8.187, 10.341], [9.61, 0.079, 6.096], [5.833, 0.377, 8.136], [3.52, 1.274, 11.296], [0.012, 7.313, 8.788], [5.95, 8.423, 5.339], [5.747, 9.278, 8.406], [8.353, 2.024, 10.051], [0.467, 4.074, 11.788], [7.364, 8.308, 6.184], [5.741, 6.199, 12.684], [2.105, 6.207, 7.755], [1.723, 4.923, 14.486], [8.967, 1.576, 5.918], [0.557, 6.757, 16.35], [4.511, 8.769, 7.46], [5.619, 9.286, 10.015], [7.072, 8.589, 7.767], [4.584, 9.181, 5.866], [9.788, 1.83, 10.888], [2.791, 10.38, 11.659], [1.116, 0.447, 8.216], [2.495, 2.31, 12.049], [8.209, 4.13, 6.608], [3.106, 8.949, 5.188], [8.623, 4.634, 12.825], [4.355, 6.776, 12.047], [7.432, 0.737, 10.357], [5.083, 0.982, 11.636], [8.014, 2.541, 6.84], [8.266, 6.064, 8.508], [7.862, 8.332, 11.876], [0.682, 6.831, 7.383], [0.907, 7.991, 6.305], [0.765, 8.575, 11.606], [6.203, 10.464, 11.032], [1.533, 2.036, 8.201], [0.1, 8.063, 12.981], [8.243, 2.182, 8.412], [2.148, 5.841, 10.576], [2.145, 10.183, 7.223], [6.48, 2.259, 6.432], [1.882, 9.38, 10.798], [10.131, 0.107, 7.653], [10.202, 5.732, 6.727], [0.35, 2.992, 14.064], [7.892, 6.78, 6.014], [8.597, 5.654, 6.958], [3.987, 2.076, 7.241], [8.492, 9.428, 5.776], [9.528, 5.889, 10.724], [1.311, 10.215, 14.611], [4.16, 6.273, 9.376], [7.631, 3.318, 10.736], [5.31, 1.259, 6.873], [0.48, 10.253, 5.217], [3.553, 1.81, 9.778], [3.064, 2.584, 8.439], [1.192, 10.293, 9.675], [3.826, 4.798, 16.144], [2.675, 5.5, 9.074], [3.503, 6.882, 10.703], [9.955, 5.272, 12.129], [10.075, 10.115, 20.042], [2.088, 9.174, 18.862], [1.943, 9.356, 21.998], [6.076, 1.078, 14.847], [7.325, 0.943, 16.758], [2.936, 6.512, 17.71], [8.942, 9.356, 21.997], [2.435, 6.301, 15.751], [2.178, 6.824, 19.521], [3.694, 9.03, 23.811], [4.559, 3.031, 19.47], [0.748, 10.428, 16.119], [9.237, 4.84, 17.18], [1.939, 1.383, 21.797], [0.351, 3.61, 18.064], [0.223, 6.844, 19.844], [5.719, 5.427, 18.15], [5.442, 4.104, 21.997], [8.965, 0.614, 17.837], [8.943, 4.108, 22.0], [5.714, 6.817, 19.768], [3.973, 2.812, 14.676], [3.692, 1.337, 23.751], [0.192, 6.589, 23.761], [3.694, 10.469, 22.28], [8.026, 7.361, 15.717], [7.193, 6.588, 23.756], [1.944, 4.108, 21.995], [5.397, 0.63, 17.466], [0.548, 1.716, 18.688], [7.126, 2.432, 18.467], [5.424, 1.327, 19.491], [0.195, 3.778, 23.81], [1.795, 4.617, 18.906], [5.442, 7.883, 23.387], [0.192, 10.471, 22.281], [7.631, 4.518, 18.532], [7.191, 3.778, 23.812], [3.665, 2.668, 16.964], [0.192, 9.031, 23.81], [8.94, 1.384, 21.8], [7.031, 5.239, 20.272], [3.855, 4.472, 18.321], [7.189, 0.481, 20.167], [0.972, 8.637, 14.221], [8.886, 1.494, 19.646], [9.088, 8.073, 19.954], [8.942, 7.884, 23.387], [8.944, 6.635, 21.803], [3.694, 6.588, 23.759], [5.442, 2.632, 23.386], [5.44, 1.383, 21.8], [0.192, 1.338, 23.753], [0.415, 10.27, 18.052], [7.191, 9.029, 23.811], [8.269, 6.591, 18.577], [5.44, 6.631, 21.803], [0.071, 6.449, 13.056], [8.943, 2.632, 23.386], [1.942, 7.885, 23.39], [3.858, 0.007, 19.942], [7.133, 2.465, 13.184], [0.193, 5.223, 22.288], [5.444, 9.354, 21.994], [3.694, 5.221, 22.285], [7.193, 1.337, 23.757], [4.263, 1.086, 15.68], [7.193, 5.22, 22.285], [1.941, 6.635, 21.806], [1.943, 2.633, 23.382], [7.194, 10.471, 22.283], [3.692, 3.779, 23.81], [3.822, 5.622, 20.12], [0.618, 2.26, 12.343], [3.706, 7.596, 15.022], [0.657, 0.568, 13.375], [7.762, 9.686, 15.967], [7.805, 2.433, 15.508], [9.247, 3.504, 19.412], [2.909, 0.018, 14.783], [7.016, 2.058, 14.463], [7.214, 8.509, 15.683], [9.731, 8.509, 17.972], [1.029, 3.526, 16.242], [3.971, 8.131, 19.693], [3.767, 3.481, 15.818], [5.991, 4.648, 12.332], [9.328, 6.846, 16.972], [5.619, 6.413, 14.27], [5.854, 8.439, 15.482], [7.086, 8.188, 20.084], [5.046, 7.474, 14.931], [3.33, 9.332, 19.454], [1.034, 3.844, 14.91]]}, "structure_after_r2SCAN": {"cell_angstrom": [10.5, 10.5, 29.0], "elements": "Si O O O O Si Si O O O Si O Si O O Si Si O Si Si O O O O O O O Si O O Si O O O O O O O Si O Si Si O O Si O Si O O O O Si O O O O Si O O O Si O O Si O O Si O O Si Si Si O O O O Hf O O Hf Hf O O O O O Hf O O O O O Hf O O O Hf O O O O O O Hf O O Hf Hf Hf O O O O O Hf O O Hf Hf Hf O O Hf O O Hf O O O O Hf Hf O O Hf O Hf O Hf Hf O Hf Hf O O Nb O O O O O O B B O O O B O Nb O O O B B B", "tags": "1111101001001000110101010100110100111100100110101001001000011110010110111121112112111211121211222122111121221212211111122222212121221122221222221111111111111111111111", "positions_angstrom": [[7.302, 3.763, 12.293], [8.952, 8.456, 13.004], [2.853, 8.283, 10.336], [6.824, 9.552, 12.197], [6.899, 6.969, 12.137], [1.683, 9.349, 5.911], [9.149, 6.887, 9.591], [3.358, 4.165, 8.507], [4.925, 0.256, 5.669], [8.421, 8.117, 10.388], [9.61, 0.079, 6.096], [5.833, 0.377, 8.136], [3.472, 1.268, 11.309], [0.012, 7.313, 8.788], [5.95, 8.423, 5.339], [5.747, 9.278, 8.406], [8.315, 2.006, 10.057], [0.426, 4.011, 11.851], [7.364, 8.308, 6.184], [5.639, 6.162, 12.72], [2.105, 6.207, 7.755], [1.358, 4.853, 14.629], [8.967, 1.576, 5.918], [0.205, 6.723, 16.411], [4.511, 8.769, 7.46], [5.583, 9.278, 10.012], [7.072, 8.589, 7.767], [4.584, 9.181, 5.866], [9.746, 1.79, 10.898], [2.767, 10.364, 11.684], [1.116, 0.447, 8.216], [2.43, 2.274, 12.079], [8.209, 4.13, 6.608], [3.106, 8.949, 5.188], [8.561, 4.645, 12.827], [4.243, 6.723, 12.1], [7.394, 0.719, 10.352], [5.042, 0.968, 11.636], [8.014, 2.541, 6.84], [8.266, 6.064, 8.508], [7.785, 8.284, 11.898], [0.682, 6.831, 7.383], [0.907, 7.991, 6.305], [0.669, 8.654, 11.664], [6.165, 10.453, 11.034], [1.533, 2.036, 8.201], [0.01, 8.042, 13.0], [8.243, 2.182, 8.412], [2.096, 5.79, 10.563], [2.145, 10.183, 7.223], [6.48, 2.259, 6.432], [1.821, 9.387, 10.837], [10.131, 0.107, 7.653], [10.202, 5.732, 6.727], [0.094, 2.882, 14.085], [7.892, 6.78, 6.014], [8.597, 5.654, 6.958], [3.987, 2.076, 7.241], [8.492, 9.428, 5.776], [9.524, 5.796, 10.688], [1.13, 10.146, 14.723], [4.129, 6.294, 9.42], [7.589, 3.283, 10.773], [5.31, 1.259, 6.873], [0.48, 10.253, 5.217], [3.521, 1.811, 9.793], [3.064, 2.584, 8.439], [1.187, 10.3, 9.68], [3.417, 4.74, 16.274], [2.675, 5.5, 9.074], [3.418, 6.85, 10.747], [9.918, 5.228, 12.126], [9.751, 10.138, 20.141], [1.741, 9.18, 18.963], [1.599, 9.397, 22.096], [5.801, 1.252, 14.921], [7.054, 0.96, 16.841], [2.591, 6.558, 17.772], [8.598, 9.397, 22.095], [2.106, 6.278, 15.815], [1.843, 6.833, 19.587], [3.35, 9.071, 23.909], [4.286, 3.037, 19.564], [0.47, 10.375, 16.189], [8.883, 4.822, 17.268], [1.595, 1.424, 21.895], [-0.004, 3.607, 18.136], [-0.1, 6.854, 19.965], [5.382, 5.428, 18.245], [5.098, 4.145, 22.095], [8.623, 0.541, 17.953], [8.599, 4.149, 22.098], [5.35, 6.823, 19.86], [3.491, 2.759, 14.801], [3.348, 1.378, 23.849], [-0.153, 6.63, 23.859], [3.35, 10.51, 22.378], [7.701, 7.367, 15.831], [6.849, 6.629, 23.854], [1.6, 4.149, 22.093], [5.112, 0.619, 17.546], [0.178, 1.709, 18.744], [6.824, 2.424, 18.528], [5.106, 1.312, 19.567], [-0.149, 3.819, 23.908], [1.466, 4.608, 18.944], [5.098, 7.924, 23.485], [-0.152, 10.512, 22.379], [7.31, 4.524, 18.654], [6.847, 3.819, 23.91], [3.332, 2.606, 17.105], [-0.152, 9.072, 23.908], [8.596, 1.425, 21.898], [6.682, 5.27, 20.372], [3.53, 4.446, 18.431], [6.857, 0.502, 20.268], [0.822, 8.569, 14.305], [8.572, 1.49, 19.743], [8.746, 8.07, 20.058], [8.598, 7.925, 23.485], [8.6, 6.676, 21.901], [3.35, 6.629, 23.857], [5.098, 2.673, 23.484], [5.096, 1.424, 21.898], [-0.152, 1.379, 23.851], [0.077, 10.253, 18.126], [6.847, 9.07, 23.909], [8.022, 6.549, 18.72], [5.096, 6.672, 21.901], [0.058, 6.435, 12.993], [8.598, 2.674, 23.484], [1.598, 7.926, 23.488], [3.515, 0.024, 20.016], [7.058, 2.47, 13.243], [-0.151, 5.264, 22.386], [5.099, 9.395, 22.092], [3.349, 5.262, 22.383], [6.849, 1.378, 23.855], [4.009, 1.077, 15.785], [6.849, 5.261, 22.383], [1.597, 6.676, 21.904], [1.599, 2.674, 23.48], [6.85, 10.512, 22.381], [3.348, 3.82, 23.908], [3.471, 5.625, 20.206], [0.544, 2.193, 12.381], [3.464, 7.402, 14.982], [0.604, 0.51, 13.439], [7.382, 9.697, 16.022], [7.71, 2.361, 15.565], [8.916, 3.507, 19.523], [2.723, -0.125, 14.979], [6.872, 2.089, 14.528], [6.871, 8.492, 15.785], [9.41, 8.495, 18.067], [0.622, 3.394, 16.311], [3.617, 8.143, 19.816], [3.342, 3.418, 15.955], [5.924, 4.619, 12.358], [9.007, 6.835, 17.068], [5.504, 6.38, 14.306], [5.512, 8.366, 15.598], [6.745, 8.183, 20.126], [4.808, 7.37, 14.96], [2.978, 9.341, 19.561], [0.688, 3.739, 14.988]]}, "run_times": ["melt and quench of 2 cells with the learned potential PET-MAD, 64 runs (166 atoms): 2,622 to 7,358 s each on 4 vCPUs (AMD EPYC, Intel Xeon).", "r²SCAN relaxation, 128 runs (166 atoms): 108 to 1,376 s each on 16 vCPUs (AMD EPYC, Intel Xeon).", "HSE06 single point, 4 runs (166 atoms): 600 to 848 s each on 16 vCPUs (AMD EPYC, Intel Xeon)."]}